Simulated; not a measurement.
{"material": "amorphous BaO on GaN", "family": "amorphous insulators on GaN and silicon carbide", "design": {"channel": "GaN", "host": "Ba", "guest": null, "share": 0.5, "nitrogen": 0}, "what": "one periodic stack of amorphous BaO and GaN(0001), with two interfaces", "formula": "Ba47Ga120H18N120O56", "method": "Quenched from the melt with the learned potential PET-MAD, and partly relaxed in r²SCAN with the channel's inner planes held. The barriers use this stack's line-up, HSE06 edges for the channel, and dielectric-dependent PBE0 edges for the vibrating glass. The channel is two mirrored halves, whose backs are capped with hydrogen and face each other across a gap.", "check_against_measurements": {"summary": "Barriers for holes were compared with 18 photoemission values from three groups, mostly of simple oxides on GaN. A change of insulator within one group's values was 0.63 eV off, against 1.03 eV for predicting no change, but among the metal oxides alone it was hardly better than predicting no change. Barriers for electrons failed the same check (1.6 eV off, no better than no change), and oxynitrides, the interface's own dipole and the other properties are unchecked.", "properties": {"barrier for holes": {"bar": "missed, with an error in a change of 0.63 eV, where 0.5 was allowed and predicting no change gives 1.03", "least_change_taken_as_resolved": "0.65 eV"}}, "failed": {"barrier for electrons": "an error in a change of 1.63 eV, against a bar of 0.50 and 1.60 for predicting no change"}}, "known_limit": "Against 12 measured cases on GaN and SiC, ten of this method's conduction edges were within about 0.8 eV, as often high as low. MgO's was about 3 eV too low, and that of an oxide of Al and Ti 1.5 eV too high. So a change in the barrier for electrons between insulators was no better than predicting none.", "caveats": ["By our own rule, a cell is partly crystallised if its cations' strongest Bragg peak is over half a perfect crystal's. Glassy ones have 0.15 to 0.4 of it, and some lie between.", "The hybrid's gaps of these glasses can miss those of real films by about 2 eV either way. Silica's is 9.9 eV against a measured 8.9 (Afanas'ev and Stesmans, 2000), and MgO's barriers on GaN are 2.3 eV for holes and 0.1 for electrons, against a measured 1.2 and 2.8 (Supardan and colleagues, 2019)."], "quench_ps": 13.8, "partly_crystallised": false, "strongest_bragg_peak_of_the_cations": 0.213, "barriers_ev": {"electrons": 0.824, "holes": -0.282}, "r2scan_gap_at_one_k_point_ev": 1.376, "largest_force_left_ev_angstrom": 0.292, "structure_from_learned_potential": {"lattice_angstrom": [[9.567, 5.524, 0.0], [-9.567, 5.524, 0.0], [0.0, 0.0, 56.135]], "sites_fractional": [["Ga", 0.0002, 0.516, 0.4958], ["Ga", 0.1521, 0.8158, 0.4981], ["Ga", 0.9925, 0.9931, 0.5004], ["Ga", 0.1643, 0.3421, 0.5021], ["Ga", 0.3384, 0.6775, 0.5018], ["Ga", 0.3204, 0.1596, 0.5037], ["Ga", 0.5021, 0.5022, 0.5041], ["Ga", 0.6765, 0.8365, 0.4932], ["Ga", 0.4949, 0.9983, 0.4916], ["Ga", 0.6585, 0.3297, 0.5023], ["Ga", 0.8557, 0.6747, 0.5], ["Ga", 0.8365, 0.1719, 0.5011], ["N", 0.1752, 0.6673, 0.4862], ["N", 0.3233, 0.9925, 0.4894], ["N", 0.1593, 0.1684, 0.4904], ["N", 0.3387, 0.508, 0.4905], ["N", 0.5071, 0.8354, 0.4874], ["N", 0.4908, 0.329, 0.4908], ["N", 0.6758, 0.6667, 0.4903], ["N", 0.8357, 0.008, 0.4872], ["N", 0.6645, 0.1667, 0.4887], ["N", 0.822, 0.4945, 0.4878], ["N", 0.0046, 0.8398, 0.4859], ["N", 0.9977, 0.342, 0.4888], ["Ga", 0.1686, 0.667, 0.4522], ["Ga", 0.3288, 0.0001, 0.4531], ["Ga", 0.1659, 0.1674, 0.4549], ["Ga", 0.3341, 0.5005, 0.4551], ["Ga", 0.4991, 0.8309, 0.4519], ["Ga", 0.4983, 0.3326, 0.4552], ["Ga", 0.6671, 0.663, 0.4537], ["Ga", 0.8361, 0.0032, 0.4526], ["Ga", 0.67, 0.1702, 0.4532], ["Ga", 0.8307, 0.4987, 0.4531], ["Ga", 0.9998, 0.8343, 0.4523], ["Ga", 0.0008, 0.3341, 0.4538], ["N", 0.0, 0.5, 0.4422], ["N", 0.1667, 0.8333, 0.4422], ["N", 0.0, 0.0, 0.4422], ["N", 0.1667, 0.3333, 0.4422], ["N", 0.3333, 0.6667, 0.4422], ["N", 0.3333, 0.1667, 0.4422], ["N", 0.5, 0.5, 0.4422], ["N", 0.6667, 0.8333, 0.4422], ["N", 0.5, 0.0, 0.4422], ["N", 0.6667, 0.3333, 0.4422], ["N", 0.8333, 0.6667, 0.4422], ["N", 0.8333, 0.1667, 0.4422], ["Ga", 0.0, 0.5, 0.4073], ["Ga", 0.1667, 0.8333, 0.4073], ["Ga", 0.0, 0.0, 0.4073], ["Ga", 0.1667, 0.3333, 0.4073], ["Ga", 0.3333, 0.6667, 0.4073], ["Ga", 0.3333, 0.1667, 0.4073], ["Ga", 0.5, 0.5, 0.4073], ["Ga", 0.6667, 0.8333, 0.4073], ["Ga", 0.5, 0.0, 0.4073], ["Ga", 0.6667, 0.3333, 0.4073], ["Ga", 0.8333, 0.6667, 0.4073], ["Ga", 0.8333, 0.1667, 0.4073], ["N", 0.1667, 0.6667, 0.3959], ["N", 0.3333, 1.0, 0.3959], ["N", 0.1667, 0.1667, 0.3959], ["N", 0.3333, 0.5, 0.3959], ["N", 0.5, 0.8333, 0.3959], ["N", 0.5, 0.3333, 0.3959], ["N", 0.6667, 0.6667, 0.3959], ["N", 0.8333, 1.0, 0.3959], ["N", 0.6667, 0.1667, 0.3959], ["N", 0.8333, 0.5, 0.3959], ["N", 0.0, 0.8333, 0.3959], ["N", 1.0, 0.3333, 0.3959], ["Ga", 0.1667, 0.6667, 0.361], ["Ga", 0.3333, 1.0, 0.361], ["Ga", 0.1667, 0.1667, 0.361], ["Ga", 0.3333, 0.5, 0.361], ["Ga", 0.5, 0.8333, 0.361], ["Ga", 0.5, 0.3333, 0.361], ["Ga", 0.6667, 0.6667, 0.361], ["Ga", 0.8333, 1.0, 0.361], ["Ga", 0.6667, 0.1667, 0.361], ["Ga", 0.8333, 0.5, 0.361], ["Ga", 0.0, 0.8333, 0.361], ["Ga", 1.0, 0.3333, 0.361], ["N", 0.0, 0.5, 0.3496], ["N", 0.1667, 0.8333, 0.3496], ["N", 0.0, 0.0, 0.3496], ["N", 0.1667, 0.3333, 0.3496], ["N", 0.3333, 0.6667, 0.3496], ["N", 0.3333, 0.1667, 0.3496], ["N", 0.5, 0.5, 0.3496], ["N", 0.6667, 0.8333, 0.3496], ["N", 0.5, 0.0, 0.3496], ["N", 0.6667, 0.3333, 0.3496], ["N", 0.8333, 0.6667, 0.3496], ["N", 0.8333, 0.1667, 0.3496], ["Ga", 0.0, 0.5, 0.3148], ["Ga", 0.1667, 0.8333, 0.3148], ["Ga", 0.0, 0.0, 0.3148], ["Ga", 0.1667, 0.3333, 0.3148], ["Ga", 0.3333, 0.6667, 0.3148], ["Ga", 0.3333, 0.1667, 0.3148], ["Ga", 0.5, 0.5, 0.3148], ["Ga", 0.6667, 0.8333, 0.3148], ["Ga", 0.5, 0.0, 0.3148], ["Ga", 0.6667, 0.3333, 0.3148], ["Ga", 0.8333, 0.6667, 0.3148], ["Ga", 0.8333, 0.1667, 0.3148], ["N", 0.1667, 0.6667, 0.3034], ["N", 0.3333, 1.0, 0.3034], ["N", 0.1667, 0.1667, 0.3034], ["N", 0.3333, 0.5, 0.3034], ["N", 0.5, 0.8333, 0.3034], ["N", 0.5, 0.3333, 0.3034], ["N", 0.6667, 0.6667, 0.3034], ["N", 0.8333, 1.0, 0.3034], ["N", 0.6667, 0.1667, 0.3034], ["N", 0.8333, 0.5, 0.3034], ["N", 0.0, 0.8333, 0.3034], ["N", 1.0, 0.3333, 0.3034], ["H", 0.3333, 1.0, 0.2852], ["H", 0.1667, 0.1667, 0.2852], ["H", 0.3333, 0.5, 0.2852], ["H", 0.5, 0.8333, 0.2852], ["H", 0.6667, 0.6667, 0.2852], ["H", 0.6667, 0.1667, 0.2852], ["H", 0.8333, 0.5, 0.2852], ["H", 0.0, 0.8333, 0.2852], ["H", 1.0, 0.3333, 0.2852], ["Ga", 0.9859, 0.4843, 0.0007], ["Ga", 0.1674, 0.8404, 0.9968], ["Ga", 0.0037, 0.0273, 0.0021], ["Ga", 0.1572, 0.3164, 0.0039], ["Ga", 0.3186, 0.6524, 0.999], ["Ga", 0.3404, 0.1679, 0.9969], ["Ga", 0.5009, 0.5085, 0.9974], ["Ga", 0.6803, 0.8413, 0.9982], ["Ga", 0.5048, 0.9947, 0.9974], ["Ga", 0.6698, 0.3317, 0.0083], ["Ga", 0.8335, 0.6656, 0.9984], ["Ga", 0.8484, 0.1894, 0.9993], ["N", 0.1546, 0.6642, 0.0095], ["N", 0.3395, 0.0006, 0.0096], ["N", 0.182, 0.1658, 0.0137], ["N", 0.3286, 0.491, 0.011], ["N", 0.4973, 0.8228, 0.0092], ["N", 0.5038, 0.3387, 0.0102], ["N", 0.6694, 0.6691, 0.0105], ["N", 0.8316, 0.0127, 0.0121], ["N", 0.6684, 0.1631, 0.0116], ["N", 0.8334, 0.5038, 0.013], ["N", 0.9984, 0.8446, 0.0089], ["N", 0.0078, 0.3385, 0.0147], ["Ga", 0.1654, 0.6671, 0.0452], ["Ga", 0.3343, 0.0003, 0.0448], ["Ga", 0.169, 0.1659, 0.0475], ["Ga", 0.3336, 0.4997, 0.046], ["Ga", 0.4999, 0.8316, 0.0449], ["Ga", 0.4968, 0.334, 0.0461], ["Ga", 0.667, 0.667, 0.0454], ["Ga", 0.8322, 0.0009, 0.0464], ["Ga", 0.6665, 0.1625, 0.0468], ["Ga", 0.8358, 0.5033, 0.0476], ["Ga", 0.0004, 0.8349, 0.045], ["Ga", 0.0003, 0.3336, 0.0481], ["N", 0.0, 0.5, 0.0577], ["N", 0.1667, 0.8333, 0.0577], ["N", 0.0, 0.0, 0.0577], ["N", 0.1667, 0.3333, 0.0577], ["N", 0.3333, 0.6667, 0.0577], ["N", 0.3333, 0.1667, 0.0577], ["N", 0.5, 0.5, 0.0577], ["N", 0.6667, 0.8333, 0.0577], ["N", 0.5, 0.0, 0.0577], ["N", 0.6667, 0.3333, 0.0577], ["N", 0.8333, 0.6667, 0.0577], ["N", 0.8333, 0.1667, 0.0577], ["Ga", 0.0, 0.5, 0.0925], ["Ga", 0.1667, 0.8333, 0.0925], ["Ga", 0.0, 0.0, 0.0925], ["Ga", 0.1667, 0.3333, 0.0925], ["Ga", 0.3333, 0.6667, 0.0925], ["Ga", 0.3333, 0.1667, 0.0925], ["Ga", 0.5, 0.5, 0.0925], ["Ga", 0.6667, 0.8333, 0.0925], ["Ga", 0.5, 0.0, 0.0925], ["Ga", 0.6667, 0.3333, 0.0925], ["Ga", 0.8333, 0.6667, 0.0925], ["Ga", 0.8333, 0.1667, 0.0925], ["N", 0.1667, 0.6667, 0.1039], ["N", 0.3333, 1.0, 0.1039], ["N", 0.1667, 0.1667, 0.1039], ["N", 0.3333, 0.5, 0.1039], ["N", 0.5, 0.8333, 0.1039], ["N", 0.5, 0.3333, 0.1039], ["N", 0.6667, 0.6667, 0.1039], ["N", 0.8333, 1.0, 0.1039], ["N", 0.6667, 0.1667, 0.1039], ["N", 0.8333, 0.5, 0.1039], ["N", 0.0, 0.8333, 0.1039], ["N", 1.0, 0.3333, 0.1039], ["Ga", 0.1667, 0.6667, 0.1388], ["Ga", 0.3333, 1.0, 0.1388], ["Ga", 0.1667, 0.1667, 0.1388], ["Ga", 0.3333, 0.5, 0.1388], ["Ga", 0.5, 0.8333, 0.1388], ["Ga", 0.5, 0.3333, 0.1388], ["Ga", 0.6667, 0.6667, 0.1388], ["Ga", 0.8333, 1.0, 0.1388], ["Ga", 0.6667, 0.1667, 0.1388], ["Ga", 0.8333, 0.5, 0.1388], ["Ga", 0.0, 0.8333, 0.1388], ["Ga", 1.0, 0.3333, 0.1388], ["N", 0.0, 0.5, 0.1502], ["N", 0.1667, 0.8333, 0.1502], ["N", 0.0, 0.0, 0.1502], ["N", 0.1667, 0.3333, 0.1502], ["N", 0.3333, 0.6667, 0.1502], ["N", 0.3333, 0.1667, 0.1502], ["N", 0.5, 0.5, 0.1502], ["N", 0.6667, 0.8333, 0.1502], ["N", 0.5, 0.0, 0.1502], ["N", 0.6667, 0.3333, 0.1502], ["N", 0.8333, 0.6667, 0.1502], ["N", 0.8333, 0.1667, 0.1502], ["Ga", 0.0, 0.5, 0.1851], ["Ga", 0.1667, 0.8333, 0.1851], ["Ga", 0.0, 0.0, 0.1851], ["Ga", 0.1667, 0.3333, 0.1851], ["Ga", 0.3333, 0.6667, 0.1851], ["Ga", 0.3333, 0.1667, 0.1851], ["Ga", 0.5, 0.5, 0.1851], ["Ga", 0.6667, 0.8333, 0.1851], ["Ga", 0.5, 0.0, 0.1851], ["Ga", 0.6667, 0.3333, 0.1851], ["Ga", 0.8333, 0.6667, 0.1851], ["Ga", 0.8333, 0.1667, 0.1851], ["N", 0.1667, 0.6667, 0.1965], ["N", 0.3333, 1.0, 0.1965], ["N", 0.1667, 0.1667, 0.1965], ["N", 0.3333, 0.5, 0.1965], ["N", 0.5, 0.8333, 0.1965], ["N", 0.5, 0.3333, 0.1965], ["N", 0.6667, 0.6667, 0.1965], ["N", 0.8333, 1.0, 0.1965], ["N", 0.6667, 0.1667, 0.1965], ["N", 0.8333, 0.5, 0.1965], ["N", 0.0, 0.8333, 0.1965], ["N", 1.0, 0.3333, 0.1965], ["H", 0.3333, 1.0, 0.2146], ["H", 0.1667, 0.1667, 0.2146], ["H", 0.3333, 0.5, 0.2146], ["H", 0.5, 0.8333, 0.2146], ["H", 0.6667, 0.6667, 0.2146], ["H", 0.6667, 0.1667, 0.2146], ["H", 0.8333, 0.5, 0.2146], ["H", 0.0, 0.8333, 0.2146], ["H", 1.0, 0.3333, 0.2146], ["Ba", 0.6338, 0.1654, 0.6126], ["O", 0.4121, 0.6876, 0.7039], ["Ba", 0.4063, 0.8675, 0.6743], ["O", 0.8782, 0.3475, 0.9757], ["O", 0.4518, 0.6624, 0.8569], ["O", 0.4016, 0.4036, 0.6673], ["Ba", 0.9927, 0.6792, 0.809], ["O", 0.2741, 0.6004, 0.9676], ["O", 0.2901, 0.1173, 0.5353], ["O", 0.2236, 0.3324, 0.5914], ["Ba", 0.5893, 0.0105, 0.5474], ["Ba", 0.6028, 0.5695, 0.8373], ["O", 0.8668, 0.0046, 0.7018], ["O", 0.7444, 0.8679, 0.9671], ["Ba", 0.37, 0.9954, 0.7929], ["Ba", 0.3171, 0.5426, 0.5598], ["O", 0.0743, 0.3611, 0.772], ["Ba", 0.6375, 0.9243, 0.8471], ["O", 0.0, 0.1412, 0.639], ["Ba", 0.2436, 0.3603, 0.9488], ["O", 0.3019, 0.2938, 0.7323], ["Ba", 0.7285, 0.2745, 0.7258], ["O", 0.3543, 0.1977, 0.9646], ["Ba", 0.5101, 0.2527, 0.6661], ["O", 0.1596, 0.5927, 0.6511], ["O", 0.3531, 0.7544, 0.5312], ["Ba", 0.8222, 0.1422, 0.6682], ["O", 0.4969, 0.5227, 0.9647], ["Ba", 0.6051, 0.7873, 0.7834], ["O", 0.0824, 0.5756, 0.8435], ["Ba", 0.6436, 0.8874, 0.7238], ["O", 0.038, 0.9189, 0.5912], ["O", 0.2223, 0.7407, 0.7847], ["Ba", 0.955, 0.874, 0.9511], ["O", 0.8402, 0.369, 0.5913], ["Ba", 0.828, 0.8915, 0.6206], ["O", 0.6699, 0.6838, 0.7468], ["Ba", 0.4788, 0.8131, 0.6036], ["Ba", 0.2416, 0.6012, 0.8841], ["O", 0.1468, 0.3609, 0.5338], ["Ba", 0.1985, 0.8569, 0.5616], ["O", 0.0358, 0.1765, 0.9774], ["O", 0.9209, 0.7369, 0.6473], ["O", 0.7631, 0.4581, 0.819], ["O", 0.0053, 0.6682, 0.5209], ["O", 0.6944, 0.9246, 0.5767], ["Ba", 0.2731, 0.3106, 0.7765], ["O", 0.8122, 0.0284, 0.7664], ["O", 0.3138, 0.7713, 0.9175], ["O", 0.2738, 0.9971, 0.6545], ["O", 0.5228, 0.5267, 0.5364], ["Ba", 0.7688, 0.5218, 0.617], ["Ba", 0.9105, 0.5387, 0.6787], ["Ba", 0.0956, 0.6153, 0.9435], ["Ba", 0.8552, 0.3724, 0.8521], ["O", 0.1459, 0.0306, 0.7819], ["O", 0.1648, 0.8568, 0.9644], ["O", 0.5391, 0.9964, 0.9656], ["Ba", 0.2224, 0.4709, 0.6832], ["Ba", 0.0288, 0.1241, 0.5575], ["Ba", 0.9479, 0.8218, 0.7495], ["Ba", 0.0548, 0.4051, 0.6159], ["Ba", 0.6509, 0.4657, 0.7748], ["Ba", 0.6353, 0.396, 0.9527], ["Ba", 0.9529, 0.0462, 0.8052], ["Ba", 0.8363, 0.2057, 0.9366], ["Ba", 0.2065, 0.1296, 0.6183], ["O", 0.9193, 0.9075, 0.529], ["O", 0.6553, 0.2463, 0.9226], ["O", 0.7774, 0.3481, 0.6491], ["Ba", 0.5024, 0.7573, 0.9465], ["O", 0.2064, 0.654, 0.5893], ["O", 0.4682, 0.5183, 0.8001], ["O", 0.1171, 0.8797, 0.717], ["O", 0.0866, 0.4021, 0.9194], ["O", 0.6031, 0.9523, 0.6409], ["O", 0.4954, 0.8905, 0.8142], ["O", 0.6731, 0.4151, 0.7012], ["Ba", 0.5129, 0.5104, 0.7124], ["O", 0.9821, 0.3674, 0.7074], ["O", 0.8402, 0.177, 0.8286], ["O", 0.6293, 0.6503, 0.6018], ["Ba", 0.4728, 0.295, 0.5627], ["O", 0.8503, 0.6368, 0.9662], ["Ba", 0.3501, 0.0899, 0.7293], ["Ba", 0.0217, 0.1928, 0.7327], ["Ba", 0.392, 0.0232, 0.9359], ["Ba", 0.7419, 0.7401, 0.5601], ["O", 0.8401, 0.165, 0.5332], ["Ba", 0.1469, 0.7843, 0.6266], ["Ba", 0.1248, 0.5863, 0.7496], ["O", 0.9071, 0.5766, 0.7658], ["O", 0.5084, 0.3147, 0.6161], ["Ba", 0.295, 0.6217, 0.8176], ["O", 0.549, 0.0646, 0.7034], ["O", 0.6663, 0.3186, 0.5345], ["O", 0.5523, 0.2004, 0.7644], ["Ba", 0.4206, 0.4795, 0.6248], ["Ba", 0.8159, 0.2563, 0.7881], ["O", 0.4376, 0.0077, 0.5816], ["Ba", 0.0428, 0.944, 0.6786], ["Ba", 0.9146, 0.412, 0.5507], ["O", 0.7639, 0.81, 0.8191]]}, "structure_after_r2scan": {"lattice_angstrom": [[9.567, 5.524, 0.0], [-9.567, 5.524, 0.0], [0.0, 0.0, 56.135]], "sites_fractional": [["Ga", 0.0004, 0.5209, 0.4976], ["Ga", 0.1536, 0.8147, 0.4988], ["Ga", 0.9848, 0.9865, 0.4979], ["Ga", 0.1604, 0.3377, 0.5022], ["Ga", 0.339, 0.6717, 0.5021], ["Ga", 0.317, 0.1556, 0.5034], ["Ga", 0.5015, 0.4978, 0.5034], ["Ga", 0.6882, 0.8321, 0.4972], ["Ga", 0.499, 0.9975, 0.4929], ["Ga", 0.6602, 0.3309, 0.5025], ["Ga", 0.8486, 0.6825, 0.5014], ["Ga", 0.8355, 0.1694, 0.501], ["N", 0.177, 0.667, 0.4865], ["N", 0.3261, 0.9908, 0.4897], ["N", 0.1553, 0.164, 0.4901], ["N", 0.3348, 0.5012, 0.4904], ["N", 0.5129, 0.8341, 0.4892], ["N", 0.4891, 0.3237, 0.4906], ["N", 0.6667, 0.6575, 0.4881], ["N", 0.834, 0.008, 0.4862], ["N", 0.666, 0.1675, 0.4886], ["N", 0.8232, 0.4999, 0.4888], ["N", 0.0072, 0.8373, 0.4858], ["N", 0.996, 0.3435, 0.4894], ["Ga", 0.1684, 0.6664, 0.4527], ["Ga", 0.3294, 0.9995, 0.4537], ["Ga", 0.1652, 0.167, 0.4548], ["Ga", 0.3339, 0.4998, 0.4552], ["Ga", 0.5009, 0.8305, 0.4534], ["Ga", 0.4982, 0.3323, 0.4554], ["Ga", 0.6661, 0.6632, 0.4538], ["Ga", 0.8336, 0.0017, 0.4524], ["Ga", 0.6699, 0.1702, 0.4535], ["Ga", 0.8307, 0.4999, 0.4541], ["Ga", 0.0, 0.8331, 0.4523], ["Ga", 0.0003, 0.335, 0.4544], ["N", 0.0, 0.5, 0.4422], ["N", 0.1667, 0.8333, 0.4422], ["N", 0.0, 0.0, 0.4422], ["N", 0.1667, 0.3333, 0.4422], ["N", 0.3333, 0.6667, 0.4422], ["N", 0.3333, 0.1667, 0.4422], ["N", 0.5, 0.5, 0.4422], ["N", 0.6667, 0.8333, 0.4422], ["N", 0.5, 0.0, 0.4422], ["N", 0.6667, 0.3333, 0.4422], ["N", 0.8333, 0.6667, 0.4422], ["N", 0.8333, 0.1667, 0.4422], ["Ga", 0.0, 0.5, 0.4073], ["Ga", 0.1667, 0.8333, 0.4073], ["Ga", 0.0, 0.0, 0.4073], ["Ga", 0.1667, 0.3333, 0.4073], ["Ga", 0.3333, 0.6667, 0.4073], ["Ga", 0.3333, 0.1667, 0.4073], ["Ga", 0.5, 0.5, 0.4073], ["Ga", 0.6667, 0.8333, 0.4073], ["Ga", 0.5, 0.0, 0.4073], ["Ga", 0.6667, 0.3333, 0.4073], ["Ga", 0.8333, 0.6667, 0.4073], ["Ga", 0.8333, 0.1667, 0.4073], ["N", 0.1667, 0.6667, 0.3959], ["N", 0.3333, 1.0, 0.3959], ["N", 0.1667, 0.1667, 0.3959], ["N", 0.3333, 0.5, 0.3959], ["N", 0.5, 0.8333, 0.3959], ["N", 0.5, 0.3333, 0.3959], ["N", 0.6667, 0.6667, 0.3959], ["N", 0.8333, 1.0, 0.3959], ["N", 0.6667, 0.1667, 0.3959], ["N", 0.8333, 0.5, 0.3959], ["N", 0.0, 0.8333, 0.3959], ["N", 1.0, 0.3333, 0.3959], ["Ga", 0.1667, 0.6667, 0.361], ["Ga", 0.3333, 1.0, 0.361], ["Ga", 0.1667, 0.1667, 0.361], ["Ga", 0.3333, 0.5, 0.361], ["Ga", 0.5, 0.8333, 0.361], ["Ga", 0.5, 0.3333, 0.361], ["Ga", 0.6667, 0.6667, 0.361], ["Ga", 0.8333, 1.0, 0.361], ["Ga", 0.6667, 0.1667, 0.361], ["Ga", 0.8333, 0.5, 0.361], ["Ga", 0.0, 0.8333, 0.361], ["Ga", 1.0, 0.3333, 0.361], ["N", 0.0, 0.5, 0.3496], ["N", 0.1667, 0.8333, 0.3496], ["N", 0.0, 0.0, 0.3496], ["N", 0.1667, 0.3333, 0.3496], ["N", 0.3333, 0.6667, 0.3496], ["N", 0.3333, 0.1667, 0.3496], ["N", 0.5, 0.5, 0.3496], ["N", 0.6667, 0.8333, 0.3496], ["N", 0.5, 0.0, 0.3496], ["N", 0.6667, 0.3333, 0.3496], ["N", 0.8333, 0.6667, 0.3496], ["N", 0.8333, 0.1667, 0.3496], ["Ga", 0.0, 0.5, 0.3148], ["Ga", 0.1667, 0.8333, 0.3148], ["Ga", 0.0, 0.0, 0.3148], ["Ga", 0.1667, 0.3333, 0.3148], ["Ga", 0.3333, 0.6667, 0.3148], ["Ga", 0.3333, 0.1667, 0.3148], ["Ga", 0.5, 0.5, 0.3148], ["Ga", 0.6667, 0.8333, 0.3148], ["Ga", 0.5, 0.0, 0.3148], ["Ga", 0.6667, 0.3333, 0.3148], ["Ga", 0.8333, 0.6667, 0.3148], ["Ga", 0.8333, 0.1667, 0.3148], ["N", 0.1667, 0.6667, 0.3034], ["N", 0.3333, 1.0, 0.3034], ["N", 0.1667, 0.1667, 0.3034], ["N", 0.3333, 0.5, 0.3034], ["N", 0.5, 0.8333, 0.3034], ["N", 0.5, 0.3333, 0.3034], ["N", 0.6667, 0.6667, 0.3034], ["N", 0.8333, 1.0, 0.3034], ["N", 0.6667, 0.1667, 0.3034], ["N", 0.8333, 0.5, 0.3034], ["N", 0.0, 0.8333, 0.3034], ["N", 1.0, 0.3333, 0.3034], ["H", 0.3333, 1.0, 0.2852], ["H", 0.1667, 0.1667, 0.2852], ["H", 0.3333, 0.5, 0.2852], ["H", 0.5, 0.8333, 0.2852], ["H", 0.6667, 0.6667, 0.2852], ["H", 0.6667, 0.1667, 0.2852], ["H", 0.8333, 0.5, 0.2852], ["H", 0.0, 0.8333, 0.2852], ["H", 1.0, 0.3333, 0.2852], ["Ga", 0.9855, 0.4836, 0.0008], ["Ga", 0.1662, 0.8395, 0.9968], ["Ga", 0.0043, 0.0269, 0.0019], ["Ga", 0.1568, 0.3161, 0.0035], ["Ga", 0.3182, 0.6516, 0.999], ["Ga", 0.3403, 0.1674, 0.9971], ["Ga", 0.5007, 0.508, 0.9975], ["Ga", 0.6802, 0.8413, 0.9981], ["Ga", 0.5034, 0.9934, 0.9975], ["Ga", 0.6716, 0.3319, 0.0076], ["Ga", 0.8333, 0.6656, 0.9984], ["Ga", 0.8457, 0.1877, 0.9997], ["N", 0.1547, 0.6637, 0.0096], ["N", 0.3385, 0.9996, 0.0097], ["N", 0.1819, 0.1659, 0.0137], ["N", 0.3282, 0.4903, 0.011], ["N", 0.4972, 0.822, 0.0093], ["N", 0.5049, 0.3386, 0.0102], ["N", 0.6693, 0.6692, 0.0106], ["N", 0.8323, 0.0124, 0.0121], ["N", 0.6666, 0.1617, 0.0118], ["N", 0.834, 0.5042, 0.0131], ["N", 0.9979, 0.8446, 0.0089], ["N", 0.0071, 0.3371, 0.0146], ["Ga", 0.1652, 0.667, 0.0451], ["Ga", 0.3341, 0.0002, 0.0448], ["Ga", 0.169, 0.1661, 0.0474], ["Ga", 0.3333, 0.4993, 0.0459], ["Ga", 0.4999, 0.8314, 0.0448], ["Ga", 0.4973, 0.334, 0.0459], ["Ga", 0.667, 0.6671, 0.0453], ["Ga", 0.8321, 0.0009, 0.0464], ["Ga", 0.6661, 0.1626, 0.0468], ["Ga", 0.8355, 0.5032, 0.0475], ["Ga", 0.0002, 0.835, 0.0449], ["Ga", 0.0004, 0.3337, 0.048], ["N", 0.0, 0.5, 0.0577], ["N", 0.1667, 0.8333, 0.0577], ["N", 0.0, 0.0, 0.0577], ["N", 0.1667, 0.3333, 0.0577], ["N", 0.3333, 0.6667, 0.0577], ["N", 0.3333, 0.1667, 0.0577], ["N", 0.5, 0.5, 0.0577], ["N", 0.6667, 0.8333, 0.0577], ["N", 0.5, 0.0, 0.0577], ["N", 0.6667, 0.3333, 0.0577], ["N", 0.8333, 0.6667, 0.0577], ["N", 0.8333, 0.1667, 0.0577], ["Ga", 0.0, 0.5, 0.0925], ["Ga", 0.1667, 0.8333, 0.0925], ["Ga", 0.0, 0.0, 0.0925], ["Ga", 0.1667, 0.3333, 0.0925], ["Ga", 0.3333, 0.6667, 0.0925], ["Ga", 0.3333, 0.1667, 0.0925], ["Ga", 0.5, 0.5, 0.0925], ["Ga", 0.6667, 0.8333, 0.0925], ["Ga", 0.5, 0.0, 0.0925], ["Ga", 0.6667, 0.3333, 0.0925], ["Ga", 0.8333, 0.6667, 0.0925], ["Ga", 0.8333, 0.1667, 0.0925], ["N", 0.1667, 0.6667, 0.1039], ["N", 0.3333, 1.0, 0.1039], ["N", 0.1667, 0.1667, 0.1039], ["N", 0.3333, 0.5, 0.1039], ["N", 0.5, 0.8333, 0.1039], ["N", 0.5, 0.3333, 0.1039], ["N", 0.6667, 0.6667, 0.1039], ["N", 0.8333, 1.0, 0.1039], ["N", 0.6667, 0.1667, 0.1039], ["N", 0.8333, 0.5, 0.1039], ["N", 0.0, 0.8333, 0.1039], ["N", 1.0, 0.3333, 0.1039], ["Ga", 0.1667, 0.6667, 0.1388], ["Ga", 0.3333, 1.0, 0.1388], ["Ga", 0.1667, 0.1667, 0.1388], ["Ga", 0.3333, 0.5, 0.1388], ["Ga", 0.5, 0.8333, 0.1388], ["Ga", 0.5, 0.3333, 0.1388], ["Ga", 0.6667, 0.6667, 0.1388], ["Ga", 0.8333, 1.0, 0.1388], ["Ga", 0.6667, 0.1667, 0.1388], ["Ga", 0.8333, 0.5, 0.1388], ["Ga", 0.0, 0.8333, 0.1388], ["Ga", 1.0, 0.3333, 0.1388], ["N", 0.0, 0.5, 0.1502], ["N", 0.1667, 0.8333, 0.1502], ["N", 0.0, 0.0, 0.1502], ["N", 0.1667, 0.3333, 0.1502], ["N", 0.3333, 0.6667, 0.1502], ["N", 0.3333, 0.1667, 0.1502], ["N", 0.5, 0.5, 0.1502], ["N", 0.6667, 0.8333, 0.1502], ["N", 0.5, 0.0, 0.1502], ["N", 0.6667, 0.3333, 0.1502], ["N", 0.8333, 0.6667, 0.1502], ["N", 0.8333, 0.1667, 0.1502], ["Ga", 0.0, 0.5, 0.1851], ["Ga", 0.1667, 0.8333, 0.1851], ["Ga", 0.0, 0.0, 0.1851], ["Ga", 0.1667, 0.3333, 0.1851], ["Ga", 0.3333, 0.6667, 0.1851], ["Ga", 0.3333, 0.1667, 0.1851], ["Ga", 0.5, 0.5, 0.1851], ["Ga", 0.6667, 0.8333, 0.1851], ["Ga", 0.5, 0.0, 0.1851], ["Ga", 0.6667, 0.3333, 0.1851], ["Ga", 0.8333, 0.6667, 0.1851], ["Ga", 0.8333, 0.1667, 0.1851], ["N", 0.1667, 0.6667, 0.1965], ["N", 0.3333, 1.0, 0.1965], ["N", 0.1667, 0.1667, 0.1965], ["N", 0.3333, 0.5, 0.1965], ["N", 0.5, 0.8333, 0.1965], ["N", 0.5, 0.3333, 0.1965], ["N", 0.6667, 0.6667, 0.1965], ["N", 0.8333, 1.0, 0.1965], ["N", 0.6667, 0.1667, 0.1965], ["N", 0.8333, 0.5, 0.1965], ["N", 0.0, 0.8333, 0.1965], ["N", 1.0, 0.3333, 0.1965], ["H", 0.3333, 1.0, 0.2146], ["H", 0.1667, 0.1667, 0.2146], ["H", 0.3333, 0.5, 0.2146], ["H", 0.5, 0.8333, 0.2146], ["H", 0.6667, 0.6667, 0.2146], ["H", 0.6667, 0.1667, 0.2146], ["H", 0.8333, 0.5, 0.2146], ["H", 0.0, 0.8333, 0.2146], ["H", 1.0, 0.3333, 0.2146], ["Ba", 0.6192, 0.1194, 0.6126], ["O", 0.3806, 0.6234, 0.7024], ["Ba", 0.3702, 0.8089, 0.6741], ["O", 0.8702, 0.3439, 0.9763], ["O", 0.4417, 0.6187, 0.8597], ["O", 0.3714, 0.3434, 0.6663], ["Ba", 0.9664, 0.6342, 0.8103], ["O", 0.271, 0.5964, 0.9678], ["O", 0.2672, 0.1048, 0.5344], ["O", 0.1995, 0.2808, 0.59], ["Ba", 0.5948, 0.9654, 0.548], ["Ba", 0.5828, 0.5123, 0.839], ["O", 0.8341, 0.9321, 0.7041], ["O", 0.7435, 0.8696, 0.967], ["Ba", 0.3618, 0.9558, 0.7957], ["Ba", 0.3176, 0.5114, 0.5604], ["O", 0.0442, 0.3186, 0.7697], ["Ba", 0.6371, 0.8749, 0.8476], ["O", 0.9808, 0.1016, 0.6386], ["Ba", 0.2435, 0.3553, 0.9484], ["O", 0.2632, 0.2236, 0.7313], ["Ba", 0.6882, 0.205, 0.7258], ["O", 0.3556, 0.1954, 0.9648], ["Ba", 0.4809, 0.1923, 0.6663], ["O", 0.1328, 0.5358, 0.6514], ["O", 0.3464, 0.7262, 0.5329], ["Ba", 0.7977, 0.0847, 0.6691], ["O", 0.4962, 0.5213, 0.965], ["Ba", 0.5939, 0.7345, 0.7848], ["O", 0.0737, 0.5374, 0.8462], ["Ba", 0.593, 0.8153, 0.7225], ["O", 0.0177, 0.8675, 0.5905], ["O", 0.2004, 0.698, 0.7869], ["Ba", 0.9513, 0.8712, 0.9509], ["O", 0.826, 0.3354, 0.5917], ["Ba", 0.8181, 0.8501, 0.6207], ["O", 0.6178, 0.6141, 0.7472], ["Ba", 0.4729, 0.7667, 0.6051], ["Ba", 0.2338, 0.5786, 0.8842], ["O", 0.1393, 0.3428, 0.534], ["Ba", 0.1995, 0.814, 0.5625], ["O", 0.0377, 0.1752, 0.9771], ["O", 0.8945, 0.6836, 0.6476], ["O", 0.7428, 0.4037, 0.8212], ["O", 0.0144, 0.672, 0.5219], ["O", 0.6938, 0.888, 0.5791], ["Ba", 0.2537, 0.2808, 0.775], ["O", 0.8112, 0.9643, 0.7695], ["O", 0.3106, 0.7633, 0.9184], ["O", 0.2406, 0.9374, 0.6534], ["O", 0.527, 0.52, 0.5355], ["Ba", 0.7407, 0.4709, 0.619], ["Ba", 0.8838, 0.4764, 0.6796], ["Ba", 0.0933, 0.6105, 0.943], ["Ba", 0.8478, 0.3223, 0.852], ["O", 0.1682, 0.0201, 0.7833], ["O", 0.1608, 0.8538, 0.9644], ["O", 0.5358, 0.9937, 0.9657], ["Ba", 0.1887, 0.4057, 0.6825], ["Ba", 0.0417, 0.1064, 0.5568], ["Ba", 0.8877, 0.7623, 0.7463], ["Ba", 0.0306, 0.3469, 0.6168], ["Ba", 0.6268, 0.4048, 0.7772], ["Ba", 0.6328, 0.3946, 0.9529], ["Ba", 0.9547, 0.9907, 0.8065], ["Ba", 0.8286, 0.1969, 0.9378], ["Ba", 0.1887, 0.078, 0.6189], ["O", 0.842, 0.8438, 0.521], ["O", 0.6452, 0.2372, 0.9235], ["O", 0.7502, 0.2901, 0.6492], ["Ba", 0.4983, 0.7548, 0.9464], ["O", 0.2122, 0.628, 0.5896], ["O", 0.4482, 0.4698, 0.8026], ["O", 0.078, 0.7979, 0.718], ["O", 0.0769, 0.3876, 0.921], ["O", 0.5765, 0.9073, 0.642], ["O", 0.4871, 0.8407, 0.8158], ["O", 0.6451, 0.3553, 0.7014], ["Ba", 0.4785, 0.4428, 0.7116], ["O", 0.9345, 0.2905, 0.7043], ["O", 0.8384, 0.1218, 0.8297], ["O", 0.6044, 0.6055, 0.6025], ["Ba", 0.4686, 0.2488, 0.5639], ["O", 0.8469, 0.636, 0.9664], ["Ba", 0.3004, 0.0129, 0.734], ["Ba", 0.9893, 0.1377, 0.7328], ["Ba", 0.3878, 0.0194, 0.9359], ["Ba", 0.7398, 0.7018, 0.5627], ["O", 0.8381, 0.1442, 0.5328], ["Ba", 0.116, 0.7226, 0.6266], ["Ba", 0.0902, 0.5533, 0.7504], ["O", 0.8787, 0.5482, 0.7682], ["O", 0.4821, 0.261, 0.6165], ["Ba", 0.2801, 0.5815, 0.8185], ["O", 0.4984, 0.9924, 0.7064], ["O", 0.6703, 0.3149, 0.5345], ["O", 0.5479, 0.1437, 0.7673], ["Ba", 0.3951, 0.4262, 0.6248], ["Ba", 0.7949, 0.1864, 0.7883], ["O", 0.4427, 0.9989, 0.5772], ["Ba", 0.0161, 0.8798, 0.68], ["Ba", 0.9106, 0.3868, 0.5515], ["O", 0.7569, 0.7526, 0.8211]]}, "definitions": "The barrier for holes is the channel's valence edge less the insulator's, and that for electrons is the insulator's conduction edge less the channel's. By our own rule, the glass's valence edge passes over one filled level for every 20 anions, which in oxides usually puts it 0.2 to 0.7 eV under the highest, and with nitrogen can put it further. Its conduction edge passes over up to as many empty levels that are spread over fewer than ten atoms.", "run_times": ["r²SCAN and HSE06 on the channel's crystal (4 atoms): 11 s on 16 vCPUs (Intel Xeon).", "melt, quench and vibrations of the glass with PET-MAD, 6 runs (88 atoms): 935 to 1,506 s each on 4 vCPUs (AMD EPYC).", "r²SCAN relaxation of the glass in the DFT code, 6 runs (88 atoms): 201 to 2,735 s each on 16 vCPUs (AMD EPYC, Intel Xeon).", "levels of the glass in the DFT code, once with HSE06 and twice with dielectric-dependent PBE0, 6 runs (88 atoms): 299 to 526 s each on 16 vCPUs (AMD EPYC, Intel Xeon).", "melt and quench of the insulator on the channel with PET-MAD, 10 runs (271 atoms): 579 to 2,046 s each on 16 vCPUs (AMD EPYC, Intel Xeon).", "r²SCAN relaxation of the stack in the DFT code, 10 runs (361 atoms): 545 to 1,443 s each on 16 vCPUs (AMD EPYC, Intel Xeon)."]}